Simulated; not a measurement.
{"formula": "Ag6SiO4(SeO4)", "space_group": "I4_1/amd", "property": "point defect", "of": {"defect": "interstitial H"}, "method": {"name": "HSE06 supercell at one k-point, with the atoms held where r²SCAN left them after a search in PBEsol, and corrected for its size", "program": "VASP 6.6.1, with our DFT code for the band gap and the permittivities, and pydefect 0.10.1 for the correction", "known_error": "Hydrogen's levels were 0.09 eV from measured ones on average in eight semiconductors; those tests had no host whose gap r²SCAN closes."}, "notes": ["Charges from +1 to −1 were calculated, in a supercell of 64 atoms whose images lie 9.9 Å apart. There, at one mean-value k-point, away from Γ, VASP relaxed 13 defect structures with PBEsol, and then, with r²SCAN, the best at each charge that the defect held. A relaxation stops, often at its first step in the second functional, once it is predicted to gain under 4 meV more in the first or 8 meV in the second, and that gain is counted. One that runs out of steps may have up to 50 meV left. The size correction (after Kumagai and Oba) uses a static permittivity of 8.2 to 9.0 by axis, from our DFT code's perturbation theory with r²SCAN. That functional gives this crystal next to no gap, so the permittivity is a rough one, from a coarse k-mesh that avoids the points of high symmetry.", "Only its likeliest places were calculated, so a lower one may have been missed. Only the nearest neighbours are listed, so longer bonds may be left out.", "The remaining notes are on the crystal's structure and ground state.", "r²SCAN puts Cu's and Ag's filled d levels too high, so such a compound's gap is typically 0.8 to 1.5 eV too narrow, and can close."], "caution": "Some of these results are doubtful; see the notes after them.", "structure": {"origin_choice": 2, "cell": {"a": 7.024, "c": 18.122}, "sites": [["Ag", "8e", 0, 0.25, 0.111], ["Ag", "16f", 0.2022, 0, 0], ["Si", "4a", 0, 0.75, 0.125], ["Se", "4b", 0, 0.25, 0.375], ["O", "16h", 0, 0.057, 0.4268], ["O", "16h", 0, 0.0577, 0.8231]], "relaxed_in": "r²SCAN", "starting_structure": "a guess, made by putting other elements into another crystal's structure, and relaxing or resizing it with learned potentials"}, "values": {"host_band_gap_eV": 0.81, "stable_charges": [1, 0], "further_charges_may_be_stable": true, "transition_levels": [{"charges": "+1/0", "above_valence_band_eV": null, "below_conduction_band_eV": null}]}, "ground_state": {"method": "r²SCAN", "program": "our DFT code", "energy_above_hull_meV_per_atom": 0, "magnetic_order": "none"}, "notes_on_the_results": {"notes": ["VASP then ran HSE06 on two of the defect's structures and on the perfect cell, with the atoms held. Those are the states that were stable in r²SCAN or might become so, and the hybrid hasn't tested any other charge. The valence-band top is the perfect cell's highest level, moved by r²SCAN's step from its k-point to the true top, and the gap of 0.8 eV is HSE06's by our DFT code.", "As the Fermi level rises through the gap, the defect's charge goes from +1 to 0. (+1/0) isn't settled: at a charge of 0, not every starting structure settled in the search for a distortion that traps its electron. It isn't known whether the defect can turn negative.", "Counting from the valence-band top, the study from r²SCAN's energies, in the same gap, has (+1/0) not settled.", "At a charge of +1, it has 1 O at 1.00 Å.", "In HSE06 some of the charge is in a band at a charge of 0, so that state is left out.", "These further numbers aren't settled. A state at a charge of 0 isn't counted, since some of the charge is in a band. If it is counted, then by HSE06's own states, at +1 and 0, (+1/0) lies 0.18 eV inside the conduction band. The energy of so spread an electron depends on the cell. At its one k-point, the perfect crystal's lowest empty level lies 0.51 eV above the conduction-band bottom, and the electron gains up to 0.15 eV by exchange with itself.", "In r²SCAN the crystal's bands meet or nearly do, so its step to the valence-band top is rough."]}, "run_times": {"this_property": ["Our DFT code, r²SCAN single point (32 atoms, 32 k-points): 19 s on 4 vCPUs (AMD EPYC).", "Our DFT code, HSE06 single point, 2 runs (32 atoms, 32 k-points): 2.8 to 3.0 min each on 16 vCPUs (AMD EPYC).", "Our DFT code, HSE06 single point with band energies (32 atoms, 32 k-points, bands at 3 k-points): 2.7 min on 32 vCPUs (AMD EPYC).", "Our DFT code, r²SCAN single point with band energies (32 atoms, 75 k-points, bands at 4 k-points): 11 s on 16 vCPUs (AMD EPYC).", "Our DFT code, r²SCAN DFPT permittivity and Born charges with their ground state (32 atoms, 3×3×3 k-mesh): 12 min on 16 vCPUs (AMD EPYC).", "Our DFT code, r²SCAN DFPT Γ-point phonons with their ground state (32 atoms, 3×3×3 k-mesh): 43 min on 16 vCPUs (AMD EPYC).", "pydefect, finite-size charge corrections, 14 runs: 2 s each on 4 vCPUs (AMD EPYC), summing to 28 s.", "Its runs, timed or not, include those on the perfect crystal, and the semilocal search for the defect's structures."]}}